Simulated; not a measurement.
{"formula": "CeNi2Zn", "space_group": "P6_3/mmc", "property": "magnetic moments under pressure", "method": {"name": "r²SCAN, from cells of slightly less and more volume with the shape and atoms relaxed, at 0 K", "program": "dft", "known_error": "In our tests of r²SCAN on three strongly magnetic metals, the net moment's fall with pressure was within 12% of the measured one in two of them, but three times too small in YFe₂, and in 29 crystals whose d ln m/d ln V was 1 or more, another meta-GGA found no magnetic order in half, and typically differed by a factor of two in the rest."}, "notes": ["The remaining notes are on the crystal's structure and ground state.", "r²SCAN leaves the 4f electron of trivalent Ce at the Fermi level, which can make an insulator a metal. A partly filled 4f shell has several states in r²SCAN, and a calculation can end in one that is up to 0.1 eV per atom above the lowest.", "r²SCAN can give a metal moments that are too large, or that the real one lacks, and can choose the wrong order."], "caution": "Some of these results are doubtful; see the notes after them.", "structure": {"cell": {"a": 5.147, "c": 16.073}, "sites": [["Ce", "2c", "1/3", "2/3", 0.25], ["Ce", "4f", "1/3", "2/3", 0.0482], ["Ni", "12k", 0.168, 0.336, 0.6255], ["Zn", "2a", 0, 0, 0], ["Zn", "2b", 0, 0, 0.25], ["Zn", "2d", "1/3", "2/3", 0.75]], "relaxed_in": "r²SCAN", "starting_structure": "a measured one from the Crystallography Open Database"}, "values": {"log_moment_slope_with_log_volume": null, "hydrostatic_bulk_modulus_GPa": null}, "ground_state": {"method": "r²SCAN", "program": "dft", "energy_above_hull_meV_per_atom": 46, "magnetic_order": "ferrimagnetic"}, "notes_on_the_results": {"notes": ["Under pressure no slope is given, since this state's structure is not its own minimum.", "Its elastic constants didn't settle whether the structure is mechanically stable, and these results are for it with its symmetry kept.", "The remaining notes are on the crystal's structure and ground state.", "Relaxing the crystal in its magnetic order failed or led to another order, so its structure is not its own minimum.", "A distortion to a lower symmetry shifts atoms by up to 0.01 Å, which is averaged out in the structure that is given."]}}